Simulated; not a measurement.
{"formula": "GdWO4I", "space_group": "C2/m", "property": "orbital make-up of the electronic states", "method": {"name": "r²SCAN, with Löwdin's projections of the states", "program": "our DFT code", "known_error": "In our tests on 61 crystals, our DFT code and VASP agreed within 0.05 eV on a centre and 1 point on a share nine times in ten, but another choice of orbitals often changes a share by 10 to 60% of itself, and typically moves a centre by 0.1 eV, or by 0.3 for an early metal's d and 0.7 for a metal's p."}, "notes": ["Our DFT code projects the states on free atoms' orbitals, made orthogonal by Löwdin's method, and our own script averages over energy, so counts and shares are approximate.", "A shell's centre is the mean energy of the middle 80% of its filled states, over all its element's atoms, and its marks are the means around their 10% and 90% points. Its count includes its share of the bonds, so a formally empty shell has one too.", "What a shell has below the lowest energy that is counted, as in the 2s bands of N, O and F, is left out, so its count can be short.", "r²SCAN puts Gd's filled 4f states about 3 eV too high, and its empty ones too low.", "Energies are from the valence-band top, and states are counted down to −12 eV. A shell may have gaps between its marks, so its centre is a mean and needn't be a level. Weight in a distant band can pull a mark far out, and the centre too.", "The shares of the highest filled and the lowest empty state are means over any states that are degenerate with them. Those within 0.3 eV can differ, since a flatter band nearby can outweigh that state.", "The rest of the states lies in shells that aren't named, such as most elements' outer s, or in no orbital, as between the atoms. Most metals' empty p shells aren't projected on, so their neighbours' counts and shares take in part of that weight.", "The d shell of Gd is wide enough to take in part of the neighbours' states, so its weight in the filled states can be too high.", "These states are calculated without spin–orbit coupling, which would split Gd 4f, I 5p and W 5d.", "The remaining notes are on the crystal's structure and ground state.", "The gap in r²SCAN is typically 20 to 30% too narrow, by our tests.", "r²SCAN can choose the wrong magnetic order, or give one to a crystal that really has none."], "caution": "The crystal's structure or ground state is in some doubt; see the notes after the results.", "values": {"filled_shells": {"Gd 5d": {"electrons_per_atom": 1.2, "centre_eV": -5.05, "lower_mark_eV": -7.2, "upper_mark_eV": -1.8}, "Gd 4f": {"electrons_per_atom": 7.1, "centre_eV": -5.38, "lower_mark_eV": -5.7, "upper_mark_eV": -5.0}, "W 5d": {"electrons_per_atom": 3.1, "centre_eV": -6.73, "lower_mark_eV": -7.4, "upper_mark_eV": -5.6}, "O 2p": {"electrons_per_atom": 4.8, "centre_eV": -5.21, "lower_mark_eV": -7.1, "upper_mark_eV": -3.6}, "I 5p": {"electrons_per_atom": 5.4, "centre_eV": -1.98, "lower_mark_eV": -3.7, "upper_mark_eV": -0.9}}, "shares_within_0.3_eV_of_the_valence_band_top_percent": {"I 5p": 87, "Gd 5d": 7, "Gd 4f": 2, "O 2p": 1, "W 5d": 1, "the rest": 3}, "shares_within_0.3_eV_of_the_conduction_band_bottom_percent": {"Gd 4f": 59, "W 5d": 22, "O 2p": 9, "Gd 5d": 6, "I 5p": 1, "the rest": 3}, "shares_of_the_highest_filled_state_percent": {"I 5p": 89, "Gd 5d": 8, "O 2p": 1, "the rest": 2}, "shares_of_the_lowest_empty_state_percent": {"W 5d": 46, "Gd 5d": 29, "O 2p": 16, "I 5p": 6, "the rest": 3}, "other_spins_edge_below_the_valence_band_top_eV": 0.02, "other_spins_edge_above_the_conduction_band_bottom_eV": 0.01, "top_and_bottom_have_opposite_spins": false}, "structure": {"cell": {"a": 10.924, "b": 7.254, "c": 7.127, "beta": 106.24}, "sites": [["Gd", "4i", 0.2452, 0, 0.1374], ["W", "4i", 0.3665, 0, 0.7386], ["O", "4i", 0.3058, 0, 0.481], ["O", "4i", 0.4648, 0, 0.1968], ["O", "8j", 0.1915, 0.31, 0.1492], ["I", "4i", 0.0196, 0, 0.7528]], "relaxed_in": "r²SCAN", "starting_structure": "a calculated one from the Open Quantum Materials Database"}, "ground_state": {"method": "r²SCAN", "program": "our DFT code", "energy_above_hull_meV_per_atom": 25, "magnetic_order": "ferromagnetic", "kind_of_order_is_decided_in_this_method": false}, "notes_on_the_results": {"notes": ["The remaining notes are on the crystal's structure and ground state.", "The magnetic order is undecided, since the lowest states are too close to rank with confidence.", "The gap depends on the order: in r²SCAN and on the same k-points, another state, with opposed spins and no net moment, has a gap that is 0.07 eV wider."]}, "run_times": {"this_property": ["Our DFT code, r²SCAN single point with density of states (14 atoms, 100 k-points, 800-point k-mesh for the density of states, spin-polarised): 75 s on 16 vCPUs (AMD EPYC)."]}}